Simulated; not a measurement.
{"formula": "Y3RuAl3Si2", "space_group": "P-62m", "property": "plasma frequency and Fermi velocity", "method": {"name": "r²SCAN", "program": "The DFT code and BoltzTraP2 26.3.1", "known_error": "In our tests on 28 metals, its plasma frequencies missed the measured ones by 13% in the median and were mostly too high, most of all in the magnets Fe and FeSn, at 1.7 and 2.6 times the measured."}, "notes": ["BoltzTraP2 interpolated the bands from 126 irreducible k-points. The sums over the Fermi surface are at 300 K, without spin–orbit coupling. The plasma frequency is Drude's, unscreened. All electrons are taken to have one mean free path λ, which isn't calculated. Correlations that make electrons heavier are left out."], "structure": {"cell": {"a": 6.894, "c": 4.247}, "sites": [["Y", "3f", 0.42, 0, 0], ["Ru", "1a", 0, 0, 0], ["Al", "3g", 0.7712, 0, 0.5], ["Si", "2d", "1/3", "2/3", 0.5]], "relaxed_in": "r²SCAN", "starting_structure": "a calculated one from the Alexandria database"}, "values": {"plasma_frequency_eV": 2.07, "rms_fermi_velocity_1e5_m_per_s": 3.2, "resistivity_times_mean_free_path_1e-16_ohm_m2": 39.1, "lowest_plasma_frequency_eV": 1.81, "highest_plasma_frequency_eV": 2.52, "resistivity_times_mean_free_path_along_best_axis_1e-16_ohm_m2": 29.0, "resistivity_times_mean_free_path_along_worst_axis_1e-16_ohm_m2": 47.4}, "ground_state": {"method": "r²SCAN", "program": "dft", "energy_above_hull_meV_per_atom": 0, "magnetic_order": "none"}, "notes_on_the_results": {"notes": ["The plasma frequency is 1.81 eV in the ab plane and 2.52 along c, with a root mean square of 2.07. On their own k-mesh, these sums have 0.31 states per eV and atom at the Fermi level.", "The resistivity times λ is 47.4 × 10⁻¹⁶ Ω m² in the ab plane and 29.0 along c, with a harmonic mean of 39.1."]}, "run_times": {"this_property": ["r²SCAN single point with band energies (9 atoms, 324 k-points, bands at 48 k-points): 16 s on 4 vCPUs (AMD EPYC).", "r²SCAN single point with band energies, 2 runs (9 atoms, 324 k-points): 12 s (bands at 126 k-points) and 12 s (bands at 320 k-points) on 16 vCPUs (AMD EPYC).", "BoltzTraP2, band interpolation and Boltzmann transport, 2 runs (9 atoms, 5 bands): 3 s (48 irreducible k-points) and 3 s (126 irreducible k-points) on 4 vCPUs (Intel Xeon).", "Together these used 7.9 vCPU-minutes."]}}